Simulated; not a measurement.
{"material": "amorphous Si₈₃Ca₁₇ oxynitride with 5% N", "family": "silicate glasses and oxynitrides", "design": {"base": "Si", "second": "Ca", "second_percent": 17, "third": null, "third_percent": 0, "fourth": null, "fourth_percent": 0, "nitrogen": 5}, "nominal_atomic_percent": {"Ca": 6.1, "N": 3.2, "O": 60.89, "Si": 29.8}, "method": "One cell of this glass, which learned potentials quenched from the melt and DFT then relaxed. One cell's values scatter about the glass's. Springs kept the hot anions from pairing. So fast a quench leaves more disorder than a real glass has, and the composition may really crystallise or unmix. VASP then calculated the cells in r²SCAN+rVV10 at one k-point, without spin. A cell counts as relaxed if no force is over 0.15 eV/Å. A learned potential proposes how the ions follow a strain or a field, and directions in which it slides are pinned. That can leave one cell's modulus a fifth too high. The moduli are Voigt's averages, an upper bound. Neighbours are counted within 1.32 times the cation's usual distance to its three nearest anions, and their means are over the cations. The mean bond length averages each kind of bond's median. The formation energy is from the elements' crystals and molecules, whose runs had their own cutoff and k-meshes, with no correction. The electrons' responses are plain r²SCAN's. The spectrum is of independent electrons on a finer mesh, with the empty bands raised by HSE06's shift. Tauc's line is fitted where α is 30,000 to 200,000 per cm, and no gap is given where it ends well below the cells' lowest transitions. The index is at 633 nm, from ε∞ in a finite field, with that spectrum's dispersion.", "check_against_measurements": {"summary": "Against measurements on dense films and bulk glasses of oxides and oxynitrides, this method's mean error, and its root-mean-square error in a change, were: density 1% low and 5% (45 cases); Young's modulus 18% low and 21% (29 cases); index 1% high and 3% (34 cases); dielectric constant κ 3% low and 37% (76 cases); Tauc gap 13% low and 23% (31 cases, and 1 with no value). Over amorphous materials of all sorts, they were 1% high and 2% for 50 bond lengths, and 1% high and 13% for 53 coordination numbers. No formation energy or thermal conductivity was compared.", "properties": {"density": {"bar": "met", "least_change_taken_as_resolved": "12%"}, "Young's modulus": {"bar": "missed, with an error in a change of 21% (23% among films), against a bar of 11% and 64% for predicting no change", "least_change_taken_as_resolved": "26%"}, "refractive index": {"bar": "missed, with an error in a change of 4.1% among films, against a bar of 3.5% and 19% for predicting no change", "least_change_taken_as_resolved": "7%"}, "dielectric constant κ": {"bar": "missed, with an error in a change of 37% (45% among films), against a bar of 15% and 90% for predicting no change", "least_change_taken_as_resolved": "45%"}, "Tauc gap": {"bar": "missed, with an error in a change of 23%, against a bar of 9% and 39% for predicting no change", "least_change_taken_as_resolved": "26%"}, "mean bond length": {"bar": "missed, with an error in a change of 2.7% among films, against a bar of 2% and 22% for predicting no change", "least_change_taken_as_resolved": "4%"}, "mean coordination number": {"bar": "missed, with an error in a change of 13% (15% among films), against a bar of 10% and 69% for predicting no change", "least_change_taken_as_resolved": "17%"}}}, "atoms_in_the_cell": {"Ca": 6, "N": 4, "O": 62, "Si": 31}, "density_g_per_cm3": 2.479, "youngs_modulus_gpa": 65.705, "mean_coordination": 4.351, "mean_bond_length_angstrom": 1.82, "formation_energy_ev_per_atom": -2.904, "static_dielectric_constant": 5.755, "refractive_index": 1.553, "tauc_gap_ev": 6.567, "bulk_modulus_gpa": 45.487, "shear_modulus_gpa": 26.089, "electronic_dielectric_constant": 2.378, "hse06_gap_between_levels_at_gamma_ev": 5.28, "failures": [], "structure_from_the_learned_potential": {"cubic_cell_side_angstrom": 11.408, "positions_angstrom": {"Ca": [[6.389, 3.098, 7.068], [3.849, 10.55, 7.022], [9.588, 5.713, 1.332], [6.632, 1.455, 1.452], [8.839, 9.208, 5.757], [0.889, 8.362, 3.633]], "N": [[8.588, 2.37, 6.76], [4.209, 1.675, 4.127], [5.362, 0.224, 11.006], [0.061, 6.244, 7.06]], "O": [[7.169, 0.494, 9.08], [2.934, 4.745, 10.323], [6.392, 3.39, 2.41], [4.64, 7.922, 7.327], [9.467, 1.967, 9.233], [5.299, 4.025, 4.838], [3.951, 1.474, 1.509], [2.943, 4.413, 3.795], [0.434, 0.836, 1.031], [6.682, 7.164, 8.852], [9.277, 9.353, 0.76], [5.078, 1.118, 6.652], [0.481, 10.82, 8.14], [10.407, 4.387, 2.701], [5.956, 5.949, 3.071], [3.489, 2.229, 10.583], [9.298, 6.38, 8.901], [7.244, 4.546, 8.992], [7.238, 9.703, 10.551], [10.863, 11.226, 3.218], [7.887, 7.549, 2.157], [2.843, 6.212, 8.253], [0.473, 5.6, 9.584], [10.202, 4.143, 8.075], [3.661, 9.597, 5.048], [2.397, 1.269, 7.783], [7.727, 5.736, 6.843], [10.536, 7.661, 2.285], [9.416, 2.353, 4.119], [5.893, 10.863, 4.727], [9.751, 6.192, 5.105], [9.023, 9.517, 3.447], [7.933, 5.132, 0.052], [0.783, 1.259, 9.908], [11.147, 3.965, 5.259], [11.1, 8.7, 5.847], [3.147, 3.199, 6.07], [5.701, 8.586, 3.395], [4.364, 10.685, 2.714], [8.916, 0.078, 5.042], [7.143, 8.979, 7.016], [6.897, 1.836, 4.899], [7.714, 4.65, 4.453], [2.641, 11.298, 11.253], [2.023, 0.27, 3.039], [2.733, 7.17, 3.169], [8.245, 0.426, 2.432], [8.772, 0.335, 11.131], [7.458, 2.557, 10.795], [2.076, 8.229, 6.867], [0.975, 6.164, 4.586], [4.296, 3.305, 8.451], [0.467, 10.151, 10.683], [3.388, 6.232, 5.646], [5.402, 9.779, 8.812], [7.511, 7.285, 4.724], [1.774, 3.777, 8.209], [11.259, 1.846, 7.407], [5.438, 4.119, 10.78], [0.471, 2.296, 3.319], [9.631, 9.866, 9.517], [0.1, 8.361, 8.575]], "Si": [[9.85, 2.594, 7.776], [9.227, 11.17, 3.425], [7.761, 6.019, 8.458], [8.217, 1.354, 9.994], [5.519, 0.987, 5.114], [0.566, 0.853, 2.648], [0.845, 0.994, 8.317], [8.751, 10.13, 10.877], [11.222, 9.792, 9.244], [4.837, 9.806, 4.008], [6.061, 8.439, 7.999], [10.685, 3.311, 3.795], [6.698, 7.355, 3.284], [9.219, 8.532, 2.154], [7.064, 4.16, 10.623], [0.457, 7.946, 7.021], [3.584, 0.686, 2.873], [6.336, 4.421, 3.566], [3.835, 3.318, 4.613], [4.086, 3.624, 10.102], [3.924, 0.875, 11.378], [8.187, 5.919, 5.301], [2.61, 5.996, 4.195], [8.499, 1.689, 5.268], [11.2, 5.556, 5.505], [1.071, 0.2, 11.111], [6.19, 10.785, 9.885], [10.685, 5.617, 8.444], [3.276, 7.122, 6.981], [1.967, 5.144, 9.089], [2.945, 2.832, 7.594]]}}, "structure_relaxed_by_dft": {"cubic_cell_side_angstrom": 11.308, "positions_angstrom": {"Ca": [[6.468, 3.427, 6.939], [3.287, 10.16, 6.966], [10.104, 5.467, 0.883], [6.686, 1.4, 1.485], [8.897, 9.009, 5.744], [0.984, 8.53, 3.661]], "N": [[8.472, 2.261, 6.68], [4.022, 1.77, 4.188], [5.38, 0.073, 11.024], [0.111, 6.165, 6.969]], "O": [[7.045, 0.49, 8.97], [2.997, 4.714, 10.289], [6.353, 3.36, 2.396], [4.684, 7.775, 7.148], [9.406, 1.879, 9.139], [5.249, 4.046, 4.791], [4.057, 1.558, 1.507], [2.899, 4.446, 3.624], [0.363, 0.98, 0.986], [6.644, 7.113, 8.796], [9.208, 9.213, 0.709], [4.779, 1.734, 6.748], [0.693, 10.704, 8.089], [10.165, 4.255, 2.569], [5.814, 5.958, 3.064], [3.72, 2.207, 10.405], [9.316, 6.324, 8.819], [7.282, 4.528, 8.96], [7.217, 9.519, 10.298], [10.846, 11.07, 3.166], [7.47, 7.815, 2.146], [2.903, 5.912, 8.041], [0.547, 5.362, 9.452], [10.099, 4.043, 7.944], [2.955, 9.446, 4.767], [2.525, 1.132, 7.597], [7.675, 5.683, 6.799], [10.233, 7.303, 2.107], [9.16, 2.259, 4.046], [5.023, 10.748, 5.389], [9.638, 6.328, 5.08], [9.174, 9.256, 3.436], [8.112, 5.087, 0.074], [0.862, 1.326, 9.772], [10.847, 4.001, 5.16], [11.164, 8.676, 5.863], [3.021, 3.436, 6.033], [5.38, 8.538, 3.752], [4.45, 10.755, 2.89], [8.877, 11.249, 5.008], [7.194, 8.912, 6.996], [6.692, 1.487, 4.931], [7.637, 4.641, 4.432], [2.641, 0.01, 11.247], [2.037, 0.349, 2.871], [2.62, 7.171, 2.934], [8.162, 0.19, 2.441], [8.625, 0.295, 11.046], [7.414, 2.538, 10.718], [2.164, 8.094, 6.975], [0.93, 6.161, 4.453], [4.502, 3.469, 8.394], [0.502, 10.136, 10.642], [3.369, 6.277, 5.412], [5.281, 9.682, 8.679], [7.362, 7.279, 4.708], [2.001, 3.424, 8.252], [11.186, 1.749, 7.267], [5.512, 4.236, 10.806], [0.372, 2.273, 3.38], [9.621, 9.852, 9.38], [0.183, 8.261, 8.594]], "Si": [[9.77, 2.48, 7.663], [9.22, 10.906, 3.402], [7.757, 6.004, 8.421], [8.116, 1.32, 9.886], [5.165, 1.081, 5.305], [0.546, 0.899, 2.597], [0.98, 1.036, 8.183], [8.688, 9.999, 10.731], [11.22, 9.736, 9.185], [4.398, 9.738, 4.159], [6.039, 8.383, 7.906], [10.412, 3.257, 3.739], [6.447, 7.415, 3.339], [9.028, 8.322, 2.065], [7.128, 4.165, 10.603], [0.531, 7.847, 7.04], [3.583, 0.819, 2.856], [6.27, 4.439, 3.507], [3.73, 3.437, 4.589], [4.226, 3.679, 10.033], [4.004, 0.889, 11.299], [8.092, 5.939, 5.242], [2.54, 6.022, 3.992], [8.328, 1.513, 5.227], [11.065, 5.578, 5.391], [1.084, 0.309, 11.018], [6.124, 10.633, 9.772], [10.654, 5.481, 8.328], [3.324, 6.931, 6.873], [2.06, 4.874, 8.975], [3.329, 2.65, 7.431]]}}, "run_times": ["melt and quench on the learned potential PET-MAD-S 1.6 (with VASP's single points, to correct its pressure), 6 runs (98 to 103 atoms): 3,470 to 3,994 s each on 4 vCPUs (Intel Xeon).", "r²SCAN+rVV10 relaxation in VASP, 6 runs (98 to 103 atoms): 369 to 1,086 s each on 16 vCPUs (AMD EPYC, Intel Xeon).", "r²SCAN response to a field in VASP, 4 runs (98 to 103 atoms): 937 to 1,931 s each on 16 vCPUs (AMD EPYC, Intel Xeon).", "r²SCAN+rVV10 force constants in VASP, 4 runs (98 to 103 atoms): 403 to 734 s each on 16 vCPUs (AMD EPYC, Intel Xeon).", "r²SCAN+rVV10 elastic constants in VASP, 6 runs (98 to 103 atoms): 908 to 1,340 s each on 16 vCPUs (AMD EPYC, Intel Xeon).", "HSE06 levels in VASP, 4 runs (98 to 103 atoms): 161 to 238 s each on 16 vCPUs (AMD EPYC, Intel Xeon).", "r²SCAN optical spectrum in VASP, 4 runs (98 to 103 atoms): 425 to 899 s each on 16 vCPUs (AMD EPYC, Intel Xeon).", "r²SCAN response to a field in VASP (again, by damped steps, as the Born charges had missed their sum rule), 2 runs (98 to 100 atoms): 1,689 to 3,032 s each on 16 vCPUs (AMD EPYC)."]}